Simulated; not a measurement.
{"formula": "NiCuSi", "space_group": "P6_3/mmc", "property": "electric field gradients and quadrupole couplings", "method": {"name": "r²SCAN", "program": "our DFT code", "known_error": "In our tests on 74 crystals, 83 quadrupole couplings of various elements lay typically 10% from the measured ones, and within 25% four times in five, though small ones can be far off."}, "notes": ["The gradients are for atoms at rest. Vzz is the tensor's principal value of largest size. A coupling is the size of eQVzz/h, for the isotope's tabulated quadrupole moment Q (Stone, IAEA, INDC(NDS)-0833, 2021).", "The gradient at Ni is less sure than the known error says. In our repeats of gradients over 0.3 × 10²¹ V/m² that passed our other checks, our DFT code's and VASP's sizes differed by over a quarter at 17 of 48 sites of Ni and 12 of 44 of Ir, against 4% of all others."], "caution": "Some of these results are doubtful; see the notes after them.", "values": {"sites": {"Ni": {"Vzz_1e21_V_per_m2": 1.37, "asymmetry": 0.0, "isotope": "61Ni", "quadrupole_coupling_size_MHz": 5.37, "highest_NQR_line_MHz": 2.69}, "Cu": {"Vzz_1e21_V_per_m2": -1.1, "asymmetry": 0.0, "Vzz_axis": "along c (towards a neighbouring Cu)", "isotope": "63Cu", "quadrupole_coupling_size_MHz": 5.83, "highest_NQR_line_MHz": 2.92}, "Si": {"Vzz_1e21_V_per_m2": 2.96, "asymmetry": 0.0}}}, "structure": {"cell": {"a": 3.965, "c": 4.931}, "sites": [["Ni", "2c", "1/3", "2/3", 0.25], ["Cu", "2a", 0, 0, 0], ["Si", "2d", "1/3", "2/3", 0.75]], "relaxed_in": "r²SCAN", "starting_structure": "a calculated one from the Alexandria database"}, "ground_state": {"method": "r²SCAN", "program": "our DFT code", "energy_above_hull_meV_per_atom": 51, "magnetic_order": "none"}, "notes_on_the_results": {"notes": ["By Löwdin's projections, Cu's d orbitals hold 9.71 electrons, and dxy + dx²−y² − (dxz + dyz)/2 − dz² is −0.01, with z along the axis of Vzz. These counts move charge from anions to cations, so they compare only between sites with like neighbours, and to about 0.03 electron. A positive imbalance makes Vzz more positive, but uneven p orbitals, which aren't counted, often outweigh it.", "At Ni and Si, a coarser mesh of k-points may change the gradient by up to a quarter, or by 0.04 × 10²¹ V/m² where it is small."]}, "run_times": {"this_property": ["Our DFT code, r²SCAN single point with electric field gradients, 2 runs (6 atoms): 19 s (3,328 k-points) and 32 s (7,497 k-points) on 4 vCPUs (AMD EPYC).", "Our DFT code, r²SCAN single point (6 atoms, 1,470 k-points): 14 s on 4 vCPUs (AMD EPYC).", "Together these used 4.3 vCPU-minutes."]}}